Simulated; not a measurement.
{"formula": "PtS2", "space_group": "P-3m1", "property": "point defect", "of": {"defect": "S vacancy"}, "method": {"name": "HSE06 supercell at one k-point, with the atoms held where r²SCAN+rVV10 left them after a search in PBEsol, and corrected for its size", "program": "VASP 6.6.1, with our DFT code for the band gap and the permittivities, our DFT code for the step to the valence-band top, and pydefect 0.10.1 for the correction", "known_error": "Seven anion vacancies' levels were 0.5 eV from measured ones on average. Any check of this hybrid's levels against measurement, here or in the notes, used r²SCAN's step from the supercell's highest filled level to the valence-band top. None was repeated with the hybrid's own step, which is used here. That step is calculated in our DFT code, and is taken to be the same in VASP."}, "notes": ["Charges from +2 to −2 were calculated, in a supercell of 54 atoms whose images lie 10.7 Å apart. There, at one mean-value k-point, away from Γ, VASP relaxed twelve defect structures with PBEsol, and then, with r²SCAN+rVV10, the best at each charge that the defect held. A relaxation stops, often at its first step in the second functional, once it is predicted to gain under 4 meV more in the first or 8 meV in the second, and that gain is counted. One that runs out of steps may have up to 50 meV left. The size correction (after Kumagai and Oba) uses a static permittivity of 9.8 to 19.3 by axis."], "caution": "The crystal's structure or ground state is in some doubt; see the notes after the results.", "structure": {"cell": {"a": 3.552, "c": 5.128}, "sites": [["Pt", "1a", 0, 0, 0], ["S", "2d", "1/3", "2/3", 0.2391]], "relaxed_in": "r²SCAN+rVV10", "starting_structure": "a calculated one from the Open Quantum Materials Database"}, "values": {"host_band_gap_eV": 1.22, "stable_charges": [0, -1], "transition_levels": [{"charges": "0/-1", "above_valence_band_eV": 0.77, "below_conduction_band_eV": 0.46}]}, "ground_state": {"method": "r²SCAN+rVV10", "program": "our DFT code", "energy_above_hull_meV_per_atom": 0, "magnetic_order": "none"}, "notes_on_the_results": {"notes": ["VASP then ran HSE06 on two of the defect's structures and on the perfect cell, with the atoms held. Those are the states that were stable in r²SCAN or might become so, and the hybrid hasn't tested any other charge. The valence-band top is the perfect cell's highest level, moved by HSE06's own step from its k-point to the true top, and the gap of 1.2 eV is HSE06's by our DFT code. These values leave out spin–orbit coupling, which widens the ground state's gap by 0.05 eV. The step from the perfect cell's highest filled level to the valence-band top is 0.23 eV, by two HSE06 runs in our DFT code on r²SCAN+rVV10's structures: the perfect supercell at its one k-point, and the crystal's own cell on a k-mesh. Having only one k-point shifts that level, usually downwards through the exact exchange, and counting the step from it cancels that error.", "As the Fermi level rises through the gap, the defect's charge goes from 0 to −1. (0/−1) lies 0.77 eV above the valence-band top and 0.46 eV below the conduction-band bottom. No positive state was found to be stable in the gap.", "At a charge of 0, its 3 nearest Pt (at first 2.39 Å away) move by under 0.05 Å on average. At a charge of −1, with one unpaired electron and 90% of the atoms' spin on three Pt and three S, its 3 nearest Pt (at first 2.39 Å away) move by under 0.05 Å on average.", "The remaining notes are on the crystal's structure and ground state.", "The crystal's relaxation began in space group C2/m with 3 atoms in the primitive cell, and ended within 0.03 Å of the higher symmetry of space group P-3m1.", "At its size, the gap in r²SCAN+rVV10 is typically 20 to 40% too narrow, by our tests, and can be under half the real one."]}, "run_times": {"this_property": ["Our DFT code, r²SCAN single point, 2 runs (3 atoms): 4 s (240 k-points) and 8 s (864 k-points) on 4 vCPUs.", "Our DFT code, r²SCAN single point with band energies, 3 runs (3 atoms, 450 k-points): from 4 s (bands at 47 k-points) to 7 s (bands at 232 k-points) on 4 vCPUs, summing to 15 s.", "Our DFT code, HSE06 single point with band energies (3 atoms, 288 k-points, bands at 3 k-points): 12 s on 16 vCPUs (AMD EPYC).", "Our DFT code, HSE06 single point (3 atoms, 288 k-points): 9 s on 16 vCPUs (Intel Xeon).", "Our DFT code, r²SCAN single point with band energies (3 atoms, 384 k-points, bands at 4 k-points): 4 s on 4 vCPUs (Intel Xeon).", "Our DFT code, r²SCAN DFPT Γ-point phonons, permittivity and Born charges with their ground state (3 atoms, 450 k-points, 1,323-point k-mesh for the density and further k-points of its own for the field's response): 48 s on 4 vCPUs (Intel Xeon).", "pydefect, finite-size charge corrections, 12 runs: 2 to 5 s each on 4 vCPUs, summing to 35 s.", "Our DFT code, HSE06 single point of the perfect supercell for the step to the valence-band top (54 atoms, 1 k-point): 7 s on 16 vCPUs (Intel Xeon).", "Our DFT code, HSE06 single point with band edges for the step to the valence-band top (3 atoms, 320 k-points): 3 s on 16 vCPUs (Intel Xeon).", "Its runs, timed or not, include those on the perfect crystal, and the semilocal search for the defect's structures."]}}